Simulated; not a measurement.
{"formula": "La4RhPtAu2", "space_group": "P2/m", "property": "electric field gradients and quadrupole couplings", "method": {"name": "r²SCAN", "program": "dft", "known_error": "These runs use's own PAW data, which differ from the ground state's."}, "notes": ["The gradients are for atoms at rest. Vzz is the tensor's principal value of largest size. A coupling is the size of eQVzz/h, for the isotope's tabulated quadrupole moment Q (Stone, IAEA, INDC(NDS)-0833, 2021). A site's number counts its element's sites in the structure's order.", "Spin–orbit coupling is left out, which can move the gradients at and beside Pt and Au. In our tests it moved some heavy elements' by next to nothing, and Bi's in Bi₂Se₃ by over half.", "We haven't compared a gradient at Pt with measurement, so the known error doesn't cover it."], "caution": "Some of these results are doubtful; see the notes after them.", "values": {"sites": {"La1": {"Vzz_1e21_V_per_m2": 1.37, "asymmetry": 0.34, "isotope": "139La", "quadrupole_coupling_size_MHz": 6.81, "highest_NQR_line_MHz": 1.44}, "La2": {"Vzz_1e21_V_per_m2": -1.44, "asymmetry": 0.32, "isotope": "139La", "quadrupole_coupling_size_MHz": 7.17, "highest_NQR_line_MHz": 1.52}, "Rh": {"Vzz_1e21_V_per_m2": -2.28, "asymmetry": 0.16}, "Pt": {"Vzz_1e21_V_per_m2": -7.05, "asymmetry": 0.06}, "Au1": {"Vzz_1e21_V_per_m2": 2.74, "asymmetry": 0.49, "Vzz_axis": "at 50° to its shortest bond (to La)", "isotope": "197Au", "quadrupole_coupling_size_MHz": 36.2, "highest_NQR_line_MHz": 18.8}, "Au2": {"Vzz_1e21_V_per_m2": 2.46, "asymmetry": 0.2, "Vzz_axis": "at 49° to its shortest bond (to La)", "isotope": "197Au", "quadrupole_coupling_size_MHz": 32.5, "highest_NQR_line_MHz": 16.4}}}, "structure": {"cell": {"a": 7.374, "b": 4.256, "c": 7.589, "beta": 108.93}, "sites": [["La", "2m", 0.2521, 0, 0.773], ["La", "2n", 0.2364, 0.5, 0.2251], ["Rh", "1a", 0, 0, 0], ["Pt", "1e", 0.5, 0.5, 0], ["Au", "1f", 0, 0.5, 0.5], ["Au", "1g", 0.5, 0, 0.5]], "relaxed_in": "r²SCAN", "starting_structure": "a calculated one from the Alexandria database"}, "ground_state": {"method": "r²SCAN", "program": "dft", "energy_above_hull_meV_per_atom": 37, "magnetic_order": "none"}, "notes_on_the_results": {"notes": ["At Au1, a coarser mesh of k-points changes the gradient by 11%.", "At Au2, a coarser mesh of k-points changes the gradient by 6%.", "By Löwdin's projections in the DFT code, Au1's d orbitals hold 9.62 electrons, and dxy + dx²−y² − (dxz + dyz)/2 − dz² is +0.02, with z along the axis of Vzz; Au2's d orbitals hold 9.64 electrons, and dxy + dx²−y² − (dxz + dyz)/2 − dz² is +0.02, with z along the axis of Vzz. These counts move charge from anions to cations, so they compare only between sites with like neighbours, and to about 0.03 electron. A positive imbalance makes Vzz more positive, but uneven p orbitals, which aren't counted, often outweigh it.", "The gradient at Pt is what is left of large parts that cancel.", "The gradient at Au1 and Au2 is less sure than the known error says. Those of linear gold(I) were 11 to 38% too small, and those of square-planar gold(III) up to 1.9 mm/s off, most of all where the measured one is near zero.", "At La1, La2, Rh and Pt, a coarser mesh of k-points may change the gradient by up to a quarter, or by 0.04 × 10²¹ V/m² where it is small."]}, "run_times": {"this_property": ["r²SCAN single point with electric field gradients (8 atoms, 1,760 k-points): 1.9 min on 16 vCPUs (Intel Xeon).", "r²SCAN single point with electric field gradients on a coarser k-mesh as a check (8 atoms, 864 k-points): 4.5 min on 4 vCPUs (Intel Xeon).", "r²SCAN single point (8 atoms, 384 k-points): 17 s on 16 vCPUs (AMD EPYC).", "Together these used 54 vCPU-minutes."]}}